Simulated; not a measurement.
{"material": "BaGe on 6H-SiC(0001)", "family": "contacts to silicon carbide", "design": {"semiconductor": "6H-SiC", "face": "(0001)", "contact": "BaGe"}, "name": "BaGe on 6H-SiC(0001)", "semiconductor": "6H-SiC", "semiconductor_face": "(0001)", "contact": "BaGe", "contact_structure": "relaxed from COD 2311050", "contact_space_group": "Cmcm", "spin": "none, so any magnetic order is left out", "terminating_element": null, "segregated_element": null, "method": "Periodic cells of alternating semiconductor and contact, each with two interfaces and its own orientation of the contact, which takes the strain. The learned potential PET-MAD chose each cell's endings and arrangement. Our DFT code then relaxed all but the semiconductor's middle in r²SCAN (PAW, 480 eV). A barrier joins r²SCAN's Fermi level to the bulk's HSE06 band edges through the electrostatic potential in that middle, with spin–orbit coupling in the valence edge. It is the named face's, and the interface energy is the mean of that face's and the opposite one's. The interface energy is against the bulk semiconductor and the strained contact, whose strain energy is the learned potential's, at the chemical potentials given, which are in the middle of any range that is left free, and against the pure element for any added atoms. That with no reservoir has each cell at the potentials that favour it least, of those that the two crystals allow. A relaxation has settled once its forces are under 0.12 eV/Å and the next step promises under 0.03 eV, or once they are under 0.35 eV/Å and two steps have gained under 0.03 eV.", "check_against_measurements": {"summary": "This method failed its comparison with measurements on such contacts. Against 8 published barriers of cleanly laid or reacted contacts on bare 6H-SiC, it was 0.39 eV off (root mean square), and 0.18 eV too high on average. Seven more, on oxygen-covered 3C-SiC, were 0.71 eV too low. Over all 15, the difference between two contacts was 0.51 eV off, which is worse than the 0.41 eV of predicting none, and had the right sign in only 12 of 23 pairs that differ by 0.2 eV or more. Most compounds, and interface energies, are unchecked. The calculated gaps are 0.11 to 0.14 eV under the measured ones in Hara's thesis (Kyoto University). So these values are this method's, and aren't known to be a real contact's.", "properties": {}}, "notes": ["on this polar face the barrier is rough, as the potential's slope in the semiconductor's middle is followed in a straight line to the face", "every interface is clean and at 0 K; the search lets the outer 3 to 4 Å of each crystal mix, which for a reactive metal can take up most or all of the contact, as that may be only 11 Å thick", "the search is short and can miss the lowest arrangement, and the barriers have no image lowering or band bending", "the k-mesh is shifted to leave out the zone's centre, so states at a band's very edge aren't sampled; a negative barrier means that the Fermi level lies in the band, and its size is rough", "VASP supplied the band edges' small steps from the k-mesh to the true extrema, and the spin–orbit shift", "the search could add or remove outer atoms, so the element that meets the contact needn't be the one that usually ends this face"], "electron_barrier_eV": 0.59, "hole_barrier_eV": 2.32, "hse06_band_gap_eV": 2.91, "interface_energy_J_per_m2": 1.94, "interface_energy_with_no_reservoir_J_per_m2": 2.27, "values_are": "means over the cells", "cells_without_a_result": 0, "barrier_standard_error_eV": 0.18, "barrier_standard_error_is": "from these cells' scatter", "chemical_potentials_against_the_elements_eV": {"Si": -0.36, "C": -0.36, "Ba": -0.72, "Ge": -0.72}, "cells": [{"contact_face": "(021)", "contact_strains_percent": [4.9, 3.7], "area_angstrom2": 41.0, "formula": "C40Ba9Ge7Si44", "electron_barrier_eV": 1.01, "hole_barrier_eV": 1.9, "interface_energy_J_per_m2": 1.68, "rough_electron_barrier_at_the_opposite_face_eV": 2.23, "k_mesh": [6, 4, 1], "largest_force_eV_per_angstrom": 0.056, "relaxation_settled": true, "thickest_mixed_layer_angstrom": 0.0, "contact_atoms": 16, "contact_atoms_over_3.6_angstrom_from_the_semiconductors": 10, "structure_from_the_learned_potential": {"lattice_angstrom": [[0.0, 5.329, 0.0], [-7.692, -2.664, 0.0], [-2.596, -2.064, 36.48]], "species": ["Ge", "Ba", "Ba", "Ba", "Si", "Si", "Si", "Si", "C", "C", "C", "C", "C", "Si", "Si", "Si", "Si", "Si", "C", "C", "C", "C", "C", "Si", "Si", "Si", "Si", "Si", "C", "C", "C", "C", "C", "Si", "Si", "Si", "Si", "Si", "C", "C", "C", "C", "C", "Si", "Si", "Si", "Si", "Si", "C", "C", "C", "C", "C", "Si", "Si", "Si", "Si", "Si", "C", "C", "C", "C", "C", "Si", "Si", "Si", "Si", "Si", "C", "C", "C", "C", "C", "Si", "Si", "Si", "Si", "Si", "C", "C", "C", "C", "C", "Si", "Si", "Si", "Si", "Si", "Ge", "Ba", "Ba", "Ge", "Ge", "Ba", "Ba", "Ge", "Ge", "Ba", "Ba", "Ge"], "cartesian_positions_angstrom": [[-4.937, 2.135, -14.172], [-6.688, -0.576, -12.945], [-2.71, 0.011, -12.516], [-6.152, 1.912, -10.542], [-0.584, 1.891, -9.838], [-4.075, -0.998, -9.791], [-2.994, 1.931, -9.673], [-1.638, 4.246, -9.659], [-0.053, 1.779, -7.945], [-4.573, -0.894, -7.925], [-6.15, 1.788, -7.846], [-3.081, 1.778, -7.801], [-1.536, 4.434, -7.8], [-6.159, 0.026, -7.347], [-7.658, 2.658, -7.266], [-4.65, 2.652, -7.245], [-3.073, 0.002, -7.208], [-1.543, 2.658, -7.186], [-6.155, -0.018, -5.393], [-3.082, 0.001, -5.326], [-4.613, 2.671, -5.338], [-0.006, 0.01, -5.351], [-1.533, 2.664, -5.314], [0.011, 1.773, -4.722], [-4.626, -0.89, -4.724], [-6.156, 1.769, -4.748], [-1.534, 4.448, -4.715], [-3.082, 1.781, -4.712], [0.0, 1.776, -2.831], [-4.615, -0.888, -2.831], [-6.153, 1.776, -2.831], [-1.538, 4.441, -2.831], [-3.077, 1.776, -2.831], [-1.538, 0.888, -2.204], [-6.153, -1.776, -2.204], [0.0, 3.553, -2.204], [-3.077, 3.553, -2.204], [-4.615, 0.888, -2.204], [-1.538, 0.888, -0.317], [-6.153, -1.776, -0.317], [0.0, 3.553, -0.317], [-3.077, 3.553, -0.317], [-4.615, 0.888, -0.317], [-6.153, 0.0, 0.314], [-3.077, 0.0, 0.314], [-4.615, 2.664, 0.314], [0.0, 0.0, 0.314], [-1.538, 2.664, 0.314], [-6.153, 0.0, 2.206], [-3.077, 0.0, 2.206], [-4.615, 2.664, 2.206], [0.0, 0.0, 2.206], [-1.538, 2.664, 2.206], [-1.538, 0.888, 2.831], [-6.153, -1.776, 2.831], [0.0, 3.553, 2.831], [-3.077, 3.553, 2.831], [-4.615, 0.888, 2.831], [-1.537, 0.89, 4.728], [-6.154, -1.774, 4.728], [-0.0, 3.558, 4.718], [-3.083, 3.55, 4.725], [-4.609, 0.886, 4.725], [0.0, 1.789, 5.342], [-4.618, -0.887, 5.356], [-6.145, 1.771, 5.336], [-1.547, 4.436, 5.336], [-3.074, 1.777, 5.356], [-1.548, 4.431, 7.227], [-6.143, 1.767, 7.228], [-7.691, -0.869, 7.242], [-3.074, 1.78, 7.263], [-4.618, -0.886, 7.264], [-7.692, 2.665, 7.773], [-3.074, 0.002, 7.875], [-4.617, 2.666, 7.877], [-6.148, 0.002, 7.89], [-1.543, 2.667, 7.889], [-7.694, -2.654, 9.613], [-3.058, 0.002, 9.776], [-4.635, 2.665, 9.78], [-1.546, 2.67, 9.864], [-6.151, 0.003, 9.865], [-6.205, 1.829, 10.342], [-1.493, 4.493, 10.344], [-0.005, 1.718, 10.364], [-4.558, -0.911, 10.492], [-3.133, 1.75, 10.496], [-0.018, 0.044, 12.329], [-5.717, 0.112, 13.372], [-2.132, 2.816, 13.426], [-7.724, -2.514, 14.877], [-5.066, 2.798, 15.583], [-3.092, 0.136, 16.789], [-7.077, 0.141, 16.997], [-5.055, 2.805, 18.207], [-2.502, 2.802, 18.947], [-0.402, 0.112, 20.161], [-4.499, 0.174, 20.426], [-2.433, 2.767, 21.599]]}, "structure_relaxed_in_r2scan": {"lattice_angstrom": [[0.0, 5.329, 0.0], [-7.692, -2.664, 0.0], [-2.683, -1.986, 36.462]], "species": ["Ge", "Ba", "Ba", "Ba", "Si", "Si", "Si", "Si", "C", "C", "C", "C", "C", "Si", "Si", "Si", "Si", "Si", "C", "C", "C", "C", "C", "Si", "Si", "Si", "Si", "Si", "C", "C", "C", "C", "C", "Si", "Si", "Si", "Si", "Si", "C", "C", "C", "C", "C", "Si", "Si", "Si", "Si", "Si", "C", "C", "C", "C", "C", "Si", "Si", "Si", "Si", "Si", "C", "C", "C", "C", "C", "Si", "Si", "Si", "Si", "Si", "C", "C", "C", "C", "C", "Si", "Si", "Si", "Si", "Si", "C", "C", "C", "C", "C", "Si", "Si", "Si", "Si", "Si", "Ge", "Ba", "Ba", "Ge", "Ge", "Ba", "Ba", "Ge", "Ge", "Ba", "Ba", "Ge"], "cartesian_positions_angstrom": [[-4.854, 2.069, -14.277], [-6.438, -0.628, -12.899], [-2.563, 0.25, -12.388], [-6.219, 1.925, -10.488], [-0.595, 1.942, -9.841], [-4.09, -1.016, -9.795], [-3.012, 1.976, -9.654], [-1.679, 4.19, -9.65], [-0.061, 1.78, -7.951], [-4.582, -0.894, -7.928], [-6.153, 1.792, -7.844], [-3.086, 1.777, -7.788], [-1.546, 4.431, -7.798], [-6.164, 0.027, -7.348], [-7.67, 2.657, -7.27], [-4.653, 2.653, -7.236], [-3.081, 0.002, -7.207], [-1.547, 2.658, -7.174], [-6.159, -0.019, -5.393], [-3.086, 0.001, -5.325], [-4.615, 2.671, -5.334], [-0.009, 0.009, -5.353], [-1.535, 2.663, -5.306], [0.009, 1.771, -4.722], [-4.629, -0.89, -4.724], [-6.159, 1.769, -4.747], [-1.538, 4.448, -4.716], [-3.084, 1.781, -4.712], [0.0, 1.776, -2.831], [-4.615, -0.888, -2.831], [-6.153, 1.776, -2.831], [-1.538, 4.441, -2.831], [-3.077, 1.776, -2.831], [-1.538, 0.888, -2.204], [-6.153, -1.776, -2.204], [0.0, 3.553, -2.204], [-3.077, 3.553, -2.204], [-4.615, 0.888, -2.204], [-1.538, 0.888, -0.317], [-6.153, -1.776, -0.317], [0.0, 3.553, -0.317], [-3.077, 3.553, -0.317], [-4.615, 0.888, -0.317], [-6.153, 0.0, 0.314], [-3.077, 0.0, 0.314], [-4.615, 2.664, 0.314], [0.0, 0.0, 0.314], [-1.538, 2.664, 0.314], [-6.153, 0.0, 2.206], [-3.077, 0.0, 2.206], [-4.615, 2.664, 2.206], [0.0, 0.0, 2.206], [-1.538, 2.664, 2.206], [-1.538, 0.888, 2.831], [-6.153, -1.776, 2.831], [0.0, 3.553, 2.831], [-3.077, 3.553, 2.831], [-4.615, 0.888, 2.831], [-1.535, 0.887, 4.73], [-6.153, -1.78, 4.731], [0.002, 3.554, 4.716], [-3.082, 3.547, 4.724], [-4.606, 0.882, 4.725], [0.003, 1.786, 5.343], [-4.616, -0.891, 5.359], [-6.142, 1.764, 5.339], [-1.545, 4.431, 5.335], [-3.072, 1.775, 5.357], [-1.545, 4.423, 7.22], [-6.137, 1.757, 7.227], [-7.687, -0.876, 7.243], [-3.072, 1.773, 7.261], [-4.612, -0.892, 7.266], [-7.687, 2.655, 7.764], [-3.067, -0.006, 7.886], [-4.613, 2.657, 7.891], [-6.14, -0.008, 7.904], [-1.543, 2.659, 7.894], [-7.686, -2.667, 9.599], [-3.044, -0.025, 9.773], [-4.626, 2.637, 9.783], [-1.543, 2.652, 9.867], [-6.132, -0.014, 9.893], [-6.199, 1.824, 10.323], [-1.481, 4.479, 10.311], [0.001, 1.71, 10.344], [-4.512, -0.956, 10.57], [-3.138, 1.706, 10.55], [-0.03, 0.07, 12.307], [-5.819, 0.13, 13.273], [-2.259, 2.97, 13.338], [-7.71, -2.477, 14.884], [-5.125, 2.847, 15.571], [-3.092, 0.187, 16.72], [-7.1, 0.178, 16.987], [-5.047, 2.834, 18.174], [-2.534, 2.837, 18.93], [-0.388, 0.132, 20.088], [-4.494, 0.213, 20.445], [-2.386, 2.8, 21.568]]}}, {"contact_face": "(010)", "contact_strains_percent": [4.9, -5.1], "area_angstrom2": 65.6, "formula": "C64Ba17Ge14Si68", "electron_barrier_eV": 0.37, "hole_barrier_eV": 2.54, "interface_energy_J_per_m2": 2.05, "rough_electron_barrier_at_the_opposite_face_eV": 2.99, "k_mesh": [6, 2, 1], "largest_force_eV_per_angstrom": 0.105, "relaxation_settled": true, "thickest_mixed_layer_angstrom": 0.0, "contact_atoms": 31, "contact_atoms_over_3.6_angstrom_from_the_semiconductors": 23, "structure_from_the_learned_potential": {"lattice_angstrom": [[0.0, 5.329, 0.0], [-12.307, 0.0, 0.0], [-3.621, 1.829, 38.12]], "species": ["Ba", "Ba", "Ba", "Ba", "Ba", "Si", "Si", "Si", "C", "C", "C", "C", "C", "C", "C", "C", "Si", "Si", "Si", "Si", "Si", "Si", "Si", "Si", "C", "C", "C", "C", "C", "C", "C", "C", "Si", "Si", "Si", "Si", "Si", "Si", "Si", "Si", "C", "C", "C", "C", "C", "C", "C", "C", "Si", "Si", "Si", "Si", "Si", "Si", "Si", "Si", "C", "C", "C", "C", "C", "C", "C", "C", "Si", "Si", "Si", "Si", "Si", "Si", "Si", "Si", "C", "C", "C", "C", "C", "C", "C", "C", "Si", "Si", "Si", "Si", "Si", "Si", "Si", "Si", "C", "C", "C", "C", "C", "C", "C", "C", "Si", "Si", "Si", "Si", "Si", "Si", "Si", "Si", "C", "C", "C", "C", "C", "C", "C", "C", "Si", "Si", "Si", "Si", "Si", "Si", "Si", "Si", "C", "C", "C", "C", "C", "C", "C", "C", "Si", "Si", "Si", "Si", "Si", "Si", "Si", "Si", "Si", "Ge", "Ge", "Ba", "Ba", "Ba", "Ba", "Ba", "Ba", "Ge", "Ge", "Ge", "Ge", "Ge", "Ge", "Ba", "Ba", "Ba", "Ba", "Ba", "Ba", "Ge", "Ge", "Ge", "Ge", "Ge", "Ge"], "cartesian_positions_angstrom": [[-0.234, 1.26, -12.794], [-8.189, 1.241, -12.746], [-4.322, 1.114, -12.523], [-0.582, 3.843, -10.018], [-8.819, 3.726, -9.983], [-4.59, 4.098, -9.722], [-3.331, 1.881, -9.676], [-5.861, 1.896, -9.745], [-10.775, 4.45, -7.934], [-9.216, 1.806, -7.908], [-0.028, 1.803, -7.906], [-4.614, 4.404, -7.855], [-3.096, 1.759, -7.828], [-6.136, 1.764, -7.872], [-1.54, 4.434, -7.767], [-7.702, 4.436, -7.783], [-10.776, 2.676, -7.364], [-12.283, 0.04, -7.314], [-9.258, 0.043, -7.322], [-1.511, 2.662, -7.23], [-7.722, 2.664, -7.246], [-6.195, 5.295, -7.281], [-3.047, 5.291, -7.253], [-4.623, 2.645, -7.194], [-9.239, 0.005, -5.346], [-10.77, 2.667, -5.358], [-6.142, 5.333, -5.345], [-7.683, 2.649, -5.324], [-3.091, 5.331, -5.331], [-4.619, 2.664, -5.312], [0.006, 0.007, -5.342], [-1.546, 2.652, -5.315], [-10.769, 4.437, -4.758], [0.014, 1.774, -4.745], [-7.702, 4.443, -4.757], [-9.244, 1.773, -4.75], [-4.619, 4.448, -4.722], [-6.16, 1.768, -4.72], [-1.529, 4.444, -4.75], [-3.074, 1.77, -4.718], [-10.768, 4.441, -2.831], [0.0, 1.776, -2.831], [-7.692, 4.441, -2.831], [-9.23, 1.776, -2.831], [-4.615, 4.441, -2.831], [-6.153, 1.776, -2.831], [-1.538, 4.441, -2.831], [-3.077, 1.776, -2.831], [0.0, 3.553, -2.204], [-1.538, 0.888, -2.204], [-9.23, 3.553, -2.204], [-10.768, 0.888, -2.204], [-6.153, 3.553, -2.204], [-7.692, 0.888, -2.204], [-3.077, 3.553, -2.204], [-4.615, 0.888, -2.204], [0.0, 3.553, -0.317], [-1.538, 0.888, -0.317], [-9.23, 3.553, -0.317], [-10.768, 0.888, -0.317], [-6.153, 3.553, -0.317], [-7.692, 0.888, -0.317], [-3.077, 3.553, -0.317], [-4.615, 0.888, -0.317], [-9.23, 0.0, 0.314], [-10.768, 2.664, 0.314], [-6.153, 5.329, 0.314], [-7.692, 2.664, 0.314], [-3.077, 5.329, 0.314], [-4.615, 2.664, 0.314], [0.0, 0.0, 0.314], [-1.538, 2.664, 0.314], [-9.23, 0.0, 2.206], [-10.768, 2.664, 2.206], [-6.153, 5.329, 2.206], [-7.692, 2.664, 2.206], [-3.077, 5.329, 2.206], [-4.615, 2.664, 2.206], [0.0, 0.0, 2.206], [-1.538, 2.664, 2.206], [0.0, 3.553, 2.831], [-1.538, 0.888, 2.831], [-9.23, 3.553, 2.831], [-10.768, 0.888, 2.831], [-6.153, 3.553, 2.831], [-7.692, 0.888, 2.831], [-3.077, 3.553, 2.831], [-4.615, 0.888, 2.831], [0.004, 3.553, 4.725], [-1.536, 0.895, 4.729], [-9.235, 3.546, 4.723], [-10.765, 0.886, 4.74], [-6.155, 3.556, 4.714], [-7.696, 0.889, 4.74], [-3.071, 3.553, 4.715], [-4.619, 0.892, 4.73], [-10.767, 4.433, 5.355], [0.005, 1.782, 5.356], [-7.7, 4.428, 5.334], [-9.234, 1.782, 5.369], [-4.609, 4.432, 5.324], [-6.157, 1.792, 5.346], [-1.534, 4.444, 5.336], [-3.078, 1.783, 5.345], [-4.607, 4.423, 7.208], [-7.698, 4.415, 7.223], [-1.534, 4.452, 7.223], [-10.763, 4.433, 7.258], [-3.082, 1.787, 7.25], [-12.303, 1.788, 7.264], [-6.157, 1.799, 7.257], [-9.237, 1.786, 7.298], [-6.153, 5.322, 7.752], [-3.082, 5.326, 7.823], [-12.299, 5.332, 7.853], [-9.216, 5.319, 7.852], [-1.54, 2.685, 7.856], [-4.609, 2.667, 7.896], [-7.699, 2.662, 7.921], [-10.783, 2.674, 7.937], [-6.151, 5.313, 9.572], [-3.104, 5.318, 9.705], [-9.178, 5.307, 9.73], [-12.29, 5.327, 9.741], [-1.552, 2.7, 9.753], [-4.61, 2.652, 9.919], [-10.809, 2.675, 9.94], [-7.701, 2.639, 9.979], [-4.67, 4.51, 10.351], [-1.552, 4.502, 10.375], [-7.603, 4.502, 10.396], [-3.004, 1.716, 10.406], [-6.134, 1.658, 10.409], [-0.106, 1.726, 10.438], [-10.724, 4.529, 10.453], [-9.304, 1.68, 10.51], [-5.97, 0.104, 12.352], [-1.658, 0.813, 12.416], [-10.063, 0.417, 12.646], [-7.919, 2.88, 13.311], [-3.899, 3.055, 13.284], [-11.944, 3.242, 13.38], [-5.831, 0.353, 16.032], [-9.915, 0.398, 16.05], [-1.694, 0.458, 15.963], [-7.873, 3.048, 16.86], [-11.976, 3.083, 16.863], [-3.762, 3.068, 16.819], [-5.81, 3.059, 18.444], [-9.925, 3.064, 18.47], [-1.728, 3.067, 18.442], [-7.864, 0.394, 19.312], [-11.985, 0.403, 19.303], [-3.76, 0.4, 19.299], [-5.827, 3.065, 22.058], [-9.892, 3.059, 22.038], [-1.702, 3.066, 22.049], [-7.849, 0.4, 22.836], [-11.987, 0.397, 22.842], [-3.742, 0.402, 22.884], [-5.806, 0.399, 24.435], [-9.926, 0.376, 24.375], [-1.694, 0.417, 24.517]]}, "structure_relaxed_in_r2scan": {"lattice_angstrom": [[0.0, 5.329, 0.0], [-12.307, 0.0, 0.0], [-3.818, 1.799, 38.17]], "species": ["Ba", "Ba", "Ba", "Ba", "Ba", "Si", "Si", "Si", "C", "C", "C", "C", "C", "C", "C", "C", "Si", "Si", "Si", "Si", "Si", "Si", "Si", "Si", "C", "C", "C", "C", "C", "C", "C", "C", "Si", "Si", "Si", "Si", "Si", "Si", "Si", "Si", "C", "C", "C", "C", "C", "C", "C", "C", "Si", "Si", "Si", "Si", "Si", "Si", "Si", "Si", "C", "C", "C", "C", "C", "C", "C", "C", "Si", "Si", "Si", "Si", "Si", "Si", "Si", "Si", "C", "C", "C", "C", "C", "C", "C", "C", "Si", "Si", "Si", "Si", "Si", "Si", "Si", "Si", "C", "C", "C", "C", "C", "C", "C", "C", "Si", "Si", "Si", "Si", "Si", "Si", "Si", "Si", "C", "C", "C", "C", "C", "C", "C", "C", "Si", "Si", "Si", "Si", "Si", "Si", "Si", "Si", "C", "C", "C", "C", "C", "C", "C", "C", "Si", "Si", "Si", "Si", "Si", "Si", "Si", "Si", "Si", "Ge", "Ge", "Ba", "Ba", "Ba", "Ba", "Ba", "Ba", "Ge", "Ge", "Ge", "Ge", "Ge", "Ge", "Ba", "Ba", "Ba", "Ba", "Ba", "Ba", "Ge", "Ge", "Ge", "Ge", "Ge", "Ge"], "cartesian_positions_angstrom": [[-0.038, 1.239, -12.843], [-8.035, 1.225, -12.814], [-4.19, 1.231, -12.567], [-0.593, 3.82, -9.998], [-8.877, 3.69, -9.946], [-4.556, 4.512, -9.679], [-3.279, 1.591, -9.654], [-5.866, 1.617, -9.741], [-10.774, 4.44, -7.908], [-9.211, 1.784, -7.88], [-0.028, 1.783, -7.904], [-4.611, 4.429, -7.826], [-3.089, 1.762, -7.824], [-6.13, 1.764, -7.88], [-1.551, 4.431, -7.753], [-7.685, 4.432, -7.777], [-10.782, 2.65, -7.353], [-12.285, 0.032, -7.294], [-9.254, 0.028, -7.292], [-1.51, 2.646, -7.224], [-7.706, 2.647, -7.245], [-6.182, 5.308, -7.236], [-3.049, 5.303, -7.202], [-4.616, 2.652, -7.204], [-9.236, -0.003, -5.348], [-10.768, 2.664, -5.365], [-6.144, 5.335, -5.331], [-7.68, 2.654, -5.331], [-3.087, 5.332, -5.312], [-4.617, 2.667, -5.328], [0.006, 0.002, -5.349], [-1.547, 2.654, -5.32], [-10.77, 4.438, -4.752], [0.008, 1.771, -4.741], [-7.698, 4.443, -4.743], [-9.238, 1.771, -4.747], [-4.618, 4.446, -4.714], [-6.153, 1.773, -4.716], [-1.528, 4.442, -4.736], [-3.077, 1.775, -4.712], [-10.768, 4.441, -2.831], [0.0, 1.776, -2.831], [-7.692, 4.441, -2.831], [-9.23, 1.776, -2.831], [-4.615, 4.441, -2.831], [-6.153, 1.776, -2.831], [-1.538, 4.441, -2.831], [-3.077, 1.776, -2.831], [0.0, 3.553, -2.204], [-1.538, 0.888, -2.204], [-9.23, 3.553, -2.204], [-10.768, 0.888, -2.204], [-6.153, 3.553, -2.204], [-7.692, 0.888, -2.204], [-3.077, 3.553, -2.204], [-4.615, 0.888, -2.204], [0.0, 3.553, -0.317], [-1.538, 0.888, -0.317], [-9.23, 3.553, -0.317], [-10.768, 0.888, -0.317], [-6.153, 3.553, -0.317], [-7.692, 0.888, -0.317], [-3.077, 3.553, -0.317], [-4.615, 0.888, -0.317], [-9.23, 0.0, 0.314], [-10.768, 2.664, 0.314], [-6.153, 5.329, 0.314], [-7.692, 2.664, 0.314], [-3.077, 5.329, 0.314], [-4.615, 2.664, 0.314], [0.0, 0.0, 0.314], [-1.538, 2.664, 0.314], [-9.23, 0.0, 2.206], [-10.768, 2.664, 2.206], [-6.153, 5.329, 2.206], [-7.692, 2.664, 2.206], [-3.077, 5.329, 2.206], [-4.615, 2.664, 2.206], [0.0, 0.0, 2.206], [-1.538, 2.664, 2.206], [0.0, 3.553, 2.831], [-1.538, 0.888, 2.831], [-9.23, 3.553, 2.831], [-10.768, 0.888, 2.831], [-6.153, 3.553, 2.831], [-7.692, 0.888, 2.831], [-3.077, 3.553, 2.831], [-4.615, 0.888, 2.831], [0.0, 3.552, 4.73], [-1.538, 0.896, 4.736], [-9.233, 3.549, 4.727], [-10.764, 0.886, 4.745], [-6.153, 3.555, 4.718], [-7.692, 0.89, 4.747], [-3.069, 3.551, 4.722], [-4.617, 0.887, 4.739], [-10.768, 4.433, 5.353], [0.005, 1.781, 5.358], [-7.696, 4.428, 5.336], [-9.232, 1.784, 5.368], [-4.608, 4.428, 5.332], [-6.154, 1.792, 5.351], [-1.534, 4.446, 5.342], [-3.079, 1.782, 5.353], [-4.61, 4.419, 7.218], [-7.696, 4.416, 7.227], [-1.532, 4.452, 7.232], [-10.761, 4.433, 7.254], [-3.074, 1.786, 7.264], [-12.302, 1.787, 7.27], [-6.158, 1.798, 7.266], [-9.236, 1.788, 7.297], [-6.153, 5.323, 7.769], [-3.086, 5.322, 7.832], [-12.294, 5.33, 7.86], [-9.214, 5.32, 7.852], [-1.533, 2.69, 7.874], [-4.608, 2.662, 7.904], [-7.698, 2.663, 7.932], [-10.781, 2.676, 7.936], [-6.15, 5.315, 9.587], [-3.103, 5.311, 9.71], [-9.181, 5.303, 9.719], [-12.288, 5.325, 9.739], [-1.546, 2.703, 9.779], [-4.602, 2.654, 9.92], [-10.797, 2.676, 9.926], [-7.696, 2.64, 9.971], [-4.674, 4.507, 10.374], [-1.545, 4.507, 10.383], [-7.611, 4.506, 10.421], [-3.001, 1.711, 10.412], [-6.132, 1.663, 10.433], [-0.083, 1.724, 10.461], [-10.722, 4.523, 10.439], [-9.295, 1.678, 10.494], [-5.993, 0.018, 12.342], [-1.71, 0.776, 12.44], [-10.038, 0.403, 12.614], [-7.898, 2.871, 13.288], [-3.947, 3.004, 13.306], [-11.973, 3.193, 13.37], [-5.846, 0.319, 16.044], [-9.948, 0.371, 16.042], [-1.772, 0.414, 16.011], [-7.897, 3.018, 16.859], [-12.013, 3.056, 16.869], [-3.803, 3.032, 16.862], [-5.852, 3.025, 18.426], [-9.953, 3.029, 18.42], [-1.754, 3.031, 18.426], [-7.901, 0.366, 19.303], [-12.013, 0.37, 19.292], [-3.796, 0.366, 19.315], [-5.857, 3.034, 22.031], [-9.935, 3.032, 21.984], [-1.745, 3.034, 22.022], [-7.876, 0.37, 22.811], [-12.032, 0.371, 22.798], [-3.785, 0.371, 22.88], [-5.849, 0.374, 24.423], [-9.965, 0.363, 24.31], [-1.723, 0.358, 24.469]]}}, {"contact_face": "(001)", "contact_strains_percent": [4.9, 2.1], "area_angstrom2": 65.6, "formula": "C64Ba14Ge14Si68", "electron_barrier_eV": 0.75, "hole_barrier_eV": 2.16, "interface_energy_J_per_m2": 2.05, "rough_electron_barrier_at_the_opposite_face_eV": 2.12, "k_mesh": [6, 2, 1], "largest_force_eV_per_angstrom": 0.078, "relaxation_settled": true, "thickest_mixed_layer_angstrom": 0.0, "contact_atoms": 28, "contact_atoms_over_3.6_angstrom_from_the_semiconductors": 18, "structure_from_the_learned_potential": {"lattice_angstrom": [[0.0, 5.329, 0.0], [-12.307, 0.0, 0.0], [-1.59, 0.053, 35.882]], "species": ["Ge", "Ge", "Ba", "Ba", "Ge", "Ge", "Ba", "Ba", "Si", "Si", "Si", "Si", "C", "C", "C", "C", "C", "C", "C", "C", "Si", "Si", "Si", "Si", "Si", "Si", "Si", "Si", "C", "C", "C", "C", "C", "C", "C", "C", "Si", "Si", "Si", "Si", "Si", "Si", "Si", "Si", "C", "C", "C", "C", "C", "C", "C", "C", "Si", "Si", "Si", "Si", "Si", "Si", "Si", "Si", "C", "C", "C", "C", "C", "C", "C", "C", "Si", "Si", "Si", "Si", "Si", "Si", "Si", "Si", "C", "C", "C", "C", "C", "C", "C", "C", "Si", "Si", "Si", "Si", "Si", "Si", "Si", "Si", "C", "C", "C", "C", "C", "C", "C", "C", "Si", "Si", "Si", "Si", "Si", "Si", "Si", "Si", "C", "C", "C", "C", "C", "C", "C", "C", "Si", "Si", "Si", "Si", "Si", "Si", "Si", "Si", "C", "C", "C", "C", "C", "C", "C", "C", "Si", "Si", "Si", "Si", "Si", "Si", "Si", "Si", "Ge", "Ge", "Ba", "Ba", "Ba", "Ba", "Ge", "Ge", "Ge", "Ge", "Ba", "Ba", "Ge", "Ge", "Ba", "Ba", "Ge", "Ge", "Ba", "Ba"], "cartesian_positions_angstrom": [[-2.244, 0.312, -13.007], [-8.407, 3.129, -13.004], [0.334, 3.062, -12.874], [-5.785, 0.387, -12.869], [-0.306, 0.406, -11.262], [-6.473, 3.024, -11.262], [-9.15, 0.652, -10.473], [-3.071, 3.197, -10.326], [0.184, 2.006, -9.647], [-5.848, 1.391, -9.661], [-0.047, 4.283, -9.327], [-6.267, 4.451, -9.333], [0.008, 1.773, -7.798], [-6.133, 1.753, -7.822], [-9.225, 1.78, -7.864], [-3.07, 1.822, -7.855], [-1.442, 4.436, -7.928], [-7.602, 4.439, -7.908], [-10.887, 4.452, -7.934], [-4.743, 4.414, -7.94], [-3.082, 0.049, -7.443], [-10.72, 2.658, -7.267], [-7.714, 2.638, -7.298], [-4.592, 2.65, -7.242], [-9.24, 0.024, -7.354], [-12.311, 0.047, -7.116], [-1.559, 2.657, -7.233], [-6.154, 5.362, -7.083], [-9.234, -0.026, -5.402], [-10.768, 2.674, -5.347], [-6.154, 5.334, -5.259], [-7.682, 2.663, -5.36], [-3.082, 5.306, -5.43], [-4.62, 2.669, -5.336], [-0.004, 0.014, -5.278], [-1.534, 2.671, -5.332], [-10.76, 4.435, -4.717], [0.004, 1.801, -4.703], [-7.707, 4.425, -4.72], [-9.226, 1.769, -4.753], [-4.596, 4.434, -4.719], [-6.154, 1.797, -4.702], [-1.557, 4.44, -4.724], [-3.077, 1.762, -4.752], [-10.768, 4.441, -2.831], [0.0, 1.776, -2.831], [-7.692, 4.441, -2.831], [-9.23, 1.776, -2.831], [-4.615, 4.441, -2.831], [-6.153, 1.776, -2.831], [-1.538, 4.441, -2.831], [-3.077, 1.776, -2.831], [0.0, 3.553, -2.204], [-1.538, 0.888, -2.204], [-9.23, 3.553, -2.204], [-10.768, 0.888, -2.204], [-6.153, 3.553, -2.204], [-7.692, 0.888, -2.204], [-3.077, 3.553, -2.204], [-4.615, 0.888, -2.204], [0.0, 3.553, -0.317], [-1.538, 0.888, -0.317], [-9.23, 3.553, -0.317], [-10.768, 0.888, -0.317], [-6.153, 3.553, -0.317], [-7.692, 0.888, -0.317], [-3.077, 3.553, -0.317], [-4.615, 0.888, -0.317], [-9.23, 0.0, 0.314], [-10.768, 2.664, 0.314], [-6.153, 5.329, 0.314], [-7.692, 2.664, 0.314], [-3.077, 5.329, 0.314], [-4.615, 2.664, 0.314], [0.0, 0.0, 0.314], [-1.538, 2.664, 0.314], [-9.23, 0.0, 2.206], [-10.768, 2.664, 2.206], [-6.153, 5.329, 2.206], [-7.692, 2.664, 2.206], [-3.077, 5.329, 2.206], [-4.615, 2.664, 2.206], [0.0, 0.0, 2.206], [-1.538, 2.664, 2.206], [0.0, 3.553, 2.831], [-1.538, 0.888, 2.831], [-9.23, 3.553, 2.831], [-10.768, 0.888, 2.831], [-6.153, 3.553, 2.831], [-7.692, 0.888, 2.831], [-3.077, 3.553, 2.831], [-4.615, 0.888, 2.831], [0.005, 3.55, 4.725], [-1.542, 0.888, 4.724], [-9.23, 3.557, 4.725], [-10.771, 0.891, 4.723], [-6.155, 3.551, 4.725], [-7.688, 0.89, 4.723], [-3.074, 3.556, 4.724], [-4.616, 0.888, 4.726], [-10.769, 4.447, 5.348], [-0.006, 1.77, 5.348], [-7.691, 4.444, 5.346], [-9.228, 1.777, 5.338], [-4.619, 4.437, 5.343], [-6.152, 1.776, 5.354], [-1.528, 4.439, 5.342], [-3.081, 1.784, 5.342], [-9.23, 1.781, 7.224], [-4.618, 4.436, 7.24], [-3.086, 1.788, 7.239], [-7.691, 4.446, 7.244], [-1.518, 4.436, 7.241], [-10.764, 4.453, 7.25], [-0.016, 1.764, 7.249], [-6.152, 1.777, 7.261], [-3.064, 5.329, 7.804], [-10.778, 2.661, 7.827], [-7.696, 2.669, 7.861], [-9.221, 0.015, 7.864], [-6.154, 5.327, 7.874], [-1.546, 2.663, 7.871], [-4.623, 2.668, 7.893], [-12.298, 5.328, 7.906], [-3.036, 5.331, 9.658], [-10.795, 2.651, 9.684], [-7.702, 2.667, 9.752], [-9.205, 0.026, 9.786], [-6.14, 5.322, 9.792], [-1.566, 2.661, 9.792], [-4.63, 2.674, 9.861], [-12.283, 5.322, 9.886], [-4.548, 4.508, 10.346], [-9.266, 1.83, 10.375], [-3.092, 1.729, 10.378], [-1.57, 4.439, 10.415], [-10.685, 4.367, 10.377], [-7.69, 4.426, 10.428], [-6.212, 1.745, 10.481], [-12.306, 1.844, 10.474], [-3.356, 0.259, 12.447], [-9.385, 3.301, 12.456], [-12.01, 0.176, 13.091], [-5.711, 3.262, 13.177], [-8.152, 0.586, 14.14], [-2.004, 2.993, 14.199], [-10.57, 3.002, 14.747], [-4.418, 0.569, 14.8], [-2.483, 0.417, 16.574], [-8.642, 3.156, 16.533], [-11.132, 0.418, 16.811], [-4.991, 3.154, 16.853], [-3.955, 0.445, 18.819], [-10.107, 3.111, 18.79], [-7.687, 0.464, 18.644], [-1.523, 3.108, 18.669], [-2.278, 0.449, 20.813], [-8.438, 3.118, 20.805], [-10.903, 0.477, 20.965], [-4.761, 3.076, 20.988]]}, "structure_relaxed_in_r2scan": {"lattice_angstrom": [[0.0, 5.329, 0.0], [-12.307, 0.0, 0.0], [-1.568, 0.058, 35.858]], "species": ["Ge", "Ge", "Ba", "Ba", "Ge", "Ge", "Ba", "Ba", "Si", "Si", "Si", "Si", "C", "C", "C", "C", "C", "C", "C", "C", "Si", "Si", "Si", "Si", "Si", "Si", "Si", "Si", "C", "C", "C", "C", "C", "C", "C", "C", "Si", "Si", "Si", "Si", "Si", "Si", "Si", "Si", "C", "C", "C", "C", "C", "C", "C", "C", "Si", "Si", "Si", "Si", "Si", "Si", "Si", "Si", "C", "C", "C", "C", "C", "C", "C", "C", "Si", "Si", "Si", "Si", "Si", "Si", "Si", "Si", "C", "C", "C", "C", "C", "C", "C", "C", "Si", "Si", "Si", "Si", "Si", "Si", "Si", "Si", "C", "C", "C", "C", "C", "C", "C", "C", "Si", "Si", "Si", "Si", "Si", "Si", "Si", "Si", "C", "C", "C", "C", "C", "C", "C", "C", "Si", "Si", "Si", "Si", "Si", "Si", "Si", "Si", "C", "C", "C", "C", "C", "C", "C", "C", "Si", "Si", "Si", "Si", "Si", "Si", "Si", "Si", "Ge", "Ge", "Ba", "Ba", "Ba", "Ba", "Ge", "Ge", "Ge", "Ge", "Ba", "Ba", "Ge", "Ge", "Ba", "Ba", "Ge", "Ge", "Ba", "Ba"], "cartesian_positions_angstrom": [[-2.213, 0.321, -12.996], [-8.398, 3.126, -13.001], [0.348, 3.038, -12.813], [-5.76, 0.408, -12.798], [-0.209, 0.381, -11.276], [-6.413, 3.029, -11.269], [-9.15, 0.555, -10.445], [-3.07, 3.284, -10.289], [0.205, 2.01, -9.655], [-5.813, 1.388, -9.661], [-0.026, 4.276, -9.322], [-6.265, 4.452, -9.331], [0.002, 1.768, -7.798], [-6.137, 1.75, -7.815], [-9.232, 1.785, -7.878], [-3.076, 1.822, -7.871], [-1.449, 4.436, -7.926], [-7.616, 4.442, -7.909], [-10.884, 4.455, -7.932], [-4.748, 4.411, -7.937], [-3.085, 0.049, -7.425], [-10.729, 2.657, -7.264], [-7.715, 2.64, -7.302], [-4.599, 2.648, -7.24], [-9.244, 0.029, -7.338], [-12.317, 0.044, -7.117], [-1.56, 2.654, -7.237], [-6.165, 5.359, -7.086], [-9.236, -0.024, -5.395], [-10.77, 2.675, -5.347], [-6.155, 5.333, -5.261], [-7.684, 2.664, -5.364], [-3.085, 5.307, -5.427], [-4.62, 2.669, -5.335], [-0.006, 0.012, -5.278], [-1.535, 2.67, -5.334], [-10.762, 4.435, -4.72], [0.001, 1.799, -4.71], [-7.708, 4.424, -4.722], [-9.227, 1.772, -4.753], [-4.598, 4.434, -4.721], [-6.156, 1.798, -4.709], [-1.559, 4.438, -4.727], [-3.078, 1.764, -4.752], [-10.768, 4.441, -2.831], [0.0, 1.776, -2.831], [-7.692, 4.441, -2.831], [-9.23, 1.776, -2.831], [-4.615, 4.441, -2.831], [-6.153, 1.776, -2.831], [-1.538, 4.441, -2.831], [-3.077, 1.776, -2.831], [0.0, 3.553, -2.204], [-1.538, 0.888, -2.204], [-9.23, 3.553, -2.204], [-10.768, 0.888, -2.204], [-6.153, 3.553, -2.204], [-7.692, 0.888, -2.204], [-3.077, 3.553, -2.204], [-4.615, 0.888, -2.204], [0.0, 3.553, -0.317], [-1.538, 0.888, -0.317], [-9.23, 3.553, -0.317], [-10.768, 0.888, -0.317], [-6.153, 3.553, -0.317], [-7.692, 0.888, -0.317], [-3.077, 3.553, -0.317], [-4.615, 0.888, -0.317], [-9.23, 0.0, 0.314], [-10.768, 2.664, 0.314], [-6.153, 5.329, 0.314], [-7.692, 2.664, 0.314], [-3.077, 5.329, 0.314], [-4.615, 2.664, 0.314], [0.0, 0.0, 0.314], [-1.538, 2.664, 0.314], [-9.23, 0.0, 2.206], [-10.768, 2.664, 2.206], [-6.153, 5.329, 2.206], [-7.692, 2.664, 2.206], [-3.077, 5.329, 2.206], [-4.615, 2.664, 2.206], [0.0, 0.0, 2.206], [-1.538, 2.664, 2.206], [0.0, 3.553, 2.831], [-1.538, 0.888, 2.831], [-9.23, 3.553, 2.831], [-10.768, 0.888, 2.831], [-6.153, 3.553, 2.831], [-7.692, 0.888, 2.831], [-3.077, 3.553, 2.831], [-4.615, 0.888, 2.831], [0.005, 3.549, 4.729], [-1.542, 0.887, 4.726], [-9.232, 3.558, 4.728], [-10.771, 0.891, 4.724], [-6.156, 3.551, 4.726], [-7.69, 0.891, 4.724], [-3.072, 3.556, 4.724], [-4.616, 0.888, 4.726], [-10.77, 4.45, 5.352], [-0.007, 1.769, 5.35], [-7.693, 4.446, 5.347], [-9.229, 1.778, 5.34], [-4.617, 4.436, 5.34], [-6.151, 1.776, 5.352], [-1.525, 4.439, 5.346], [-3.082, 1.783, 5.341], [-9.23, 1.781, 7.225], [-4.616, 4.432, 7.232], [-3.088, 1.787, 7.234], [-7.691, 4.448, 7.243], [-1.516, 4.438, 7.244], [-10.771, 4.456, 7.258], [-0.015, 1.767, 7.254], [-6.153, 1.776, 7.257], [-3.065, 5.329, 7.799], [-10.778, 2.664, 7.835], [-7.695, 2.671, 7.867], [-9.223, 0.017, 7.871], [-6.149, 5.322, 7.87], [-1.552, 2.663, 7.877], [-4.625, 2.667, 7.896], [-12.301, 5.333, 7.925], [-3.044, 5.337, 9.647], [-10.786, 2.664, 9.687], [-7.709, 2.667, 9.75], [-9.212, 0.033, 9.796], [-6.14, 5.302, 9.782], [-1.574, 2.664, 9.795], [-4.635, 2.667, 9.867], [-12.287, 5.336, 9.927], [-4.546, 4.502, 10.338], [-9.26, 1.836, 10.375], [-3.095, 1.729, 10.383], [-1.585, 4.439, 10.418], [-10.682, 4.375, 10.395], [-7.702, 4.427, 10.431], [-6.227, 1.715, 10.503], [-12.303, 1.881, 10.501], [-3.348, 0.272, 12.452], [-9.381, 3.238, 12.472], [-12.074, 0.157, 13.05], [-5.793, 3.293, 13.111], [-8.168, 0.515, 14.183], [-2.003, 3.003, 14.193], [-10.525, 3.067, 14.762], [-4.386, 0.53, 14.803], [-2.491, 0.42, 16.568], [-8.635, 3.107, 16.555], [-11.138, 0.426, 16.8], [-4.98, 3.146, 16.855], [-3.924, 0.417, 18.81], [-10.072, 3.149, 18.781], [-7.635, 0.458, 18.635], [-1.471, 3.102, 18.643], [-2.274, 0.449, 20.778], [-8.439, 3.11, 20.778], [-10.908, 0.47, 21.009], [-4.761, 3.091, 21.03]]}}, {"contact_face": "(010)", "contact_strains_percent": [6.7, 4.9], "area_angstrom2": 49.2, "formula": "C48Ba12Ge12Si51", "electron_barrier_eV": 0.22, "hole_barrier_eV": 2.69, "interface_energy_J_per_m2": 1.97, "rough_electron_barrier_at_the_opposite_face_eV": 2.84, "k_mesh": [6, 4, 1], "largest_force_eV_per_angstrom": 0.072, "relaxation_settled": true, "thickest_mixed_layer_angstrom": 0.0, "contact_atoms": 24, "contact_atoms_over_3.6_angstrom_from_the_semiconductors": 16, "structure_from_the_learned_potential": {"lattice_angstrom": [[0.0, 5.329, 0.0], [-9.23, 0.0, 0.0], [-4.124, -2.458, 39.764]], "species": ["Ba", "Ge", "Ba", "Ge", "Si", "Si", "Si", "C", "C", "C", "C", "C", "C", "Si", "Si", "Si", "Si", "Si", "Si", "C", "C", "C", "C", "C", "C", "Si", "Si", "Si", "Si", "Si", "Si", "C", "C", "C", "C", "C", "C", "Si", "Si", "Si", "Si", "Si", "Si", "C", "C", "C", "C", "C", "C", "Si", "Si", "Si", "Si", "Si", "Si", "C", "C", "C", "C", "C", "C", "Si", "Si", "Si", "Si", "Si", "Si", "C", "C", "C", "C", "C", "C", "Si", "Si", "Si", "Si", "Si", "Si", "C", "C", "C", "C", "C", "C", "Si", "Si", "Si", "Si", "Si", "Si", "C", "C", "C", "C", "C", "C", "Si", "Si", "Si", "Si", "Si", "Si", "Ge", "Ge", "Ba", "Ba", "Ba", "Ba", "Ge", "Ge", "Ge", "Ge", "Ba", "Ba", "Ba", "Ba", "Ge", "Ge", "Ge", "Ge", "Ba", "Ba"], "cartesian_positions_angstrom": [[-7.097, 2.933, -12.27], [0.024, 0.154, -11.464], [-2.296, 3.053, -10.283], [-5.198, 4.573, -9.955], [-8.546, 1.685, -9.7], [-7.675, 4.631, -9.664], [-6.153, 1.58, -9.609], [-4.666, 4.445, -7.935], [-9.186, 1.764, -7.904], [-3.054, 1.797, -7.879], [-1.555, 4.414, -7.88], [-7.723, 4.442, -7.805], [-6.125, 1.774, -7.768], [-3.057, 0.027, -7.379], [-1.554, 2.681, -7.265], [-4.547, 2.663, -7.274], [-0.083, 5.298, -7.272], [-6.153, 5.318, -7.191], [-7.68, 2.662, -7.193], [-6.157, 5.324, -5.316], [-7.693, 2.666, -5.32], [-3.095, 5.322, -5.379], [-4.612, 2.679, -5.346], [-0.008, 0.004, -5.348], [-1.521, 2.651, -5.34], [-7.706, 4.448, -4.716], [-0.006, 1.769, -4.719], [-4.602, 4.442, -4.726], [-6.14, 1.784, -4.721], [-1.555, 4.438, -4.751], [-3.074, 1.764, -4.752], [-7.692, 4.441, -2.831], [0.0, 1.776, -2.831], [-4.615, 4.441, -2.831], [-6.153, 1.776, -2.831], [-1.538, 4.441, -2.831], [-3.077, 1.776, -2.831], [0.0, 3.553, -2.204], [-1.538, 0.888, -2.204], [-6.153, 3.553, -2.204], [-7.692, 0.888, -2.204], [-3.077, 3.553, -2.204], [-4.615, 0.888, -2.204], [0.0, 3.553, -0.317], [-1.538, 0.888, -0.317], [-6.153, 3.553, -0.317], [-7.692, 0.888, -0.317], [-3.077, 3.553, -0.317], [-4.615, 0.888, -0.317], [-6.153, 5.329, 0.314], [-7.692, 2.664, 0.314], [-3.077, 5.329, 0.314], [-4.615, 2.664, 0.314], [0.0, 0.0, 0.314], [-1.538, 2.664, 0.314], [-6.153, 5.329, 2.206], [-7.692, 2.664, 2.206], [-3.077, 5.329, 2.206], [-4.615, 2.664, 2.206], [0.0, 0.0, 2.206], [-1.538, 2.664, 2.206], [0.0, 3.553, 2.831], [-1.538, 0.888, 2.831], [-6.153, 3.553, 2.831], [-7.692, 0.888, 2.831], [-3.077, 3.553, 2.831], [-4.615, 0.888, 2.831], [-0.003, 3.55, 4.721], [-1.539, 0.893, 4.732], [-6.154, 3.554, 4.718], [-7.69, 0.89, 4.734], [-3.073, 3.551, 4.721], [-4.616, 0.889, 4.734], [-7.697, 4.432, 5.336], [0.002, 1.78, 5.354], [-4.61, 4.43, 5.335], [-6.153, 1.789, 5.35], [-1.538, 4.443, 5.34], [-3.079, 1.781, 5.354], [-4.609, 4.422, 7.227], [-7.699, 4.423, 7.228], [-1.538, 4.45, 7.235], [-9.228, 1.784, 7.266], [-6.153, 1.797, 7.265], [-3.08, 1.782, 7.267], [-6.153, 5.323, 7.774], [-3.085, 5.323, 7.844], [-9.222, 5.326, 7.846], [-1.539, 2.685, 7.867], [-4.609, 2.664, 7.907], [-7.699, 2.665, 7.907], [-6.149, 5.321, 9.609], [-3.101, 5.314, 9.74], [-9.207, 5.317, 9.742], [-1.54, 2.699, 9.771], [-7.704, 2.655, 9.946], [-4.609, 2.649, 9.952], [-7.627, 4.508, 10.378], [-4.676, 4.503, 10.385], [-1.54, 4.501, 10.413], [-2.983, 1.717, 10.431], [-0.092, 1.719, 10.432], [-6.161, 1.677, 10.429], [-1.544, 0.793, 12.432], [-6.239, 0.178, 12.484], [-4.107, 2.921, 13.312], [-8.485, 3.086, 13.344], [-6.27, 0.341, 16.078], [-1.658, 0.391, 15.979], [-8.587, 3.031, 16.735], [-3.962, 3.031, 16.724], [-6.263, 3.023, 18.32], [-1.656, 3.024, 18.31], [-8.59, 0.364, 19.093], [-3.937, 0.362, 19.1], [-6.256, 3.025, 21.799], [-1.642, 3.026, 21.857], [-8.548, 0.36, 22.589], [-3.962, 0.364, 22.596], [-6.281, 0.356, 24.187], [-1.564, 0.359, 24.148], [-8.465, 3.019, 24.982], [-4.086, 3.044, 24.944]]}, "structure_relaxed_in_r2scan": {"lattice_angstrom": [[0.0, 5.329, 0.0], [-9.23, 0.0, 0.0], [-3.981, -2.461, 39.74]], "species": ["Ba", "Ge", "Ba", "Ge", "Si", "Si", "Si", "C", "C", "C", "C", "C", "C", "Si", "Si", "Si", "Si", "Si", "Si", "C", "C", "C", "C", "C", "C", "Si", "Si", "Si", "Si", "Si", "Si", "C", "C", "C", "C", "C", "C", "Si", "Si", "Si", "Si", "Si", "Si", "C", "C", "C", "C", "C", "C", "Si", "Si", "Si", "Si", "Si", "Si", "C", "C", "C", "C", "C", "C", "Si", "Si", "Si", "Si", "Si", "Si", "C", "C", "C", "C", "C", "C", "Si", "Si", "Si", "Si", "Si", "Si", "C", "C", "C", "C", "C", "C", "Si", "Si", "Si", "Si", "Si", "Si", "C", "C", "C", "C", "C", "C", "Si", "Si", "Si", "Si", "Si", "Si", "Ge", "Ge", "Ba", "Ba", "Ba", "Ba", "Ge", "Ge", "Ge", "Ge", "Ba", "Ba", "Ba", "Ba", "Ge", "Ge", "Ge", "Ge", "Ba", "Ba"], "cartesian_positions_angstrom": [[-7.046, 2.956, -12.236], [0.066, 0.06, -11.394], [-2.332, 2.98, -10.244], [-5.16, 4.593, -9.966], [-8.55, 1.666, -9.702], [-7.604, 4.667, -9.653], [-6.145, 1.627, -9.614], [-4.658, 4.448, -7.932], [-9.183, 1.766, -7.908], [-3.051, 1.792, -7.849], [-1.544, 4.416, -7.866], [-7.707, 4.443, -7.806], [-6.128, 1.775, -7.769], [-3.057, 0.019, -7.362], [-1.54, 2.677, -7.256], [-4.557, 2.663, -7.267], [-0.059, 5.301, -7.266], [-6.144, 5.324, -7.186], [-7.678, 2.667, -7.197], [-6.153, 5.325, -5.312], [-7.693, 2.668, -5.32], [-3.091, 5.322, -5.376], [-4.611, 2.678, -5.344], [-0.004, 0.007, -5.345], [-1.519, 2.655, -5.336], [-7.702, 4.449, -4.719], [-0.001, 1.771, -4.72], [-4.602, 4.44, -4.727], [-6.141, 1.785, -4.724], [-1.549, 4.442, -4.749], [-3.074, 1.766, -4.753], [-7.692, 4.441, -2.831], [0.0, 1.776, -2.831], [-4.615, 4.441, -2.831], [-6.153, 1.776, -2.831], [-1.538, 4.441, -2.831], [-3.077, 1.776, -2.831], [0.0, 3.553, -2.204], [-1.538, 0.888, -2.204], [-6.153, 3.553, -2.204], [-7.692, 0.888, -2.204], [-3.077, 3.553, -2.204], [-4.615, 0.888, -2.204], [0.0, 3.553, -0.317], [-1.538, 0.888, -0.317], [-6.153, 3.553, -0.317], [-7.692, 0.888, -0.317], [-3.077, 3.553, -0.317], [-4.615, 0.888, -0.317], [-6.153, 5.329, 0.314], [-7.692, 2.664, 0.314], [-3.077, 5.329, 0.314], [-4.615, 2.664, 0.314], [0.0, 0.0, 0.314], [-1.538, 2.664, 0.314], [-6.153, 5.329, 2.206], [-7.692, 2.664, 2.206], [-3.077, 5.329, 2.206], [-4.615, 2.664, 2.206], [0.0, 0.0, 2.206], [-1.538, 2.664, 2.206], [0.0, 3.553, 2.831], [-1.538, 0.888, 2.831], [-6.153, 3.553, 2.831], [-7.692, 0.888, 2.831], [-3.077, 3.553, 2.831], [-4.615, 0.888, 2.831], [-0.004, 3.55, 4.725], [-1.539, 0.892, 4.739], [-6.154, 3.554, 4.721], [-7.692, 0.888, 4.742], [-3.074, 3.55, 4.724], [-4.618, 0.888, 4.742], [-7.697, 4.429, 5.337], [0.001, 1.781, 5.355], [-4.611, 4.429, 5.336], [-6.155, 1.79, 5.352], [-1.539, 4.442, 5.341], [-3.081, 1.781, 5.355], [-4.611, 4.422, 7.226], [-7.697, 4.422, 7.229], [-1.54, 4.447, 7.234], [-9.23, 1.782, 7.271], [-6.157, 1.796, 7.269], [-3.084, 1.784, 7.269], [-6.152, 5.324, 7.787], [-3.088, 5.321, 7.851], [-9.222, 5.32, 7.852], [-1.543, 2.685, 7.876], [-4.613, 2.665, 7.92], [-7.702, 2.665, 7.919], [-6.15, 5.321, 9.612], [-3.099, 5.304, 9.736], [-9.209, 5.305, 9.74], [-1.548, 2.695, 9.778], [-7.712, 2.652, 9.951], [-4.612, 2.647, 9.941], [-7.626, 4.508, 10.397], [-4.676, 4.502, 10.407], [-1.542, 4.494, 10.42], [-2.999, 1.703, 10.432], [-0.098, 1.708, 10.436], [-6.164, 1.672, 10.458], [-1.485, 0.8, 12.466], [-6.262, 0.087, 12.482], [-4.067, 2.933, 13.242], [-8.478, 3.096, 13.337], [-6.267, 0.354, 16.054], [-1.637, 0.391, 15.978], [-8.565, 3.041, 16.763], [-3.953, 3.04, 16.727], [-6.254, 3.04, 18.325], [-1.648, 3.022, 18.319], [-8.587, 0.37, 19.117], [-3.939, 0.368, 19.106], [-6.254, 3.028, 21.825], [-1.664, 3.029, 21.846], [-8.577, 0.367, 22.562], [-3.953, 0.369, 22.571], [-6.315, 0.362, 24.16], [-1.612, 0.362, 24.094], [-8.502, 3.02, 25.003], [-4.082, 3.038, 25.013]]}}], "notes_on_the_results": {"notes": ["the search could add or remove atoms at the chemical potentials given, as if from a reservoir, and the interface energy includes what that gained; had the two crystals been their only source, with pure elements left over, the same cells would give 2.27 J/m², or less if those elements reacted in turn"]}, "run_times": ["structure search with the learned potential PET-MAD, 4 runs (100 to 163 atoms): 473 to 593 s each on 16 vCPUs (AMD EPYC).", "r²SCAN relaxation in our DFT code, 4 runs (100 to 163 atoms): 180 to 725 s each on 16 vCPUs (Intel Xeon).", "r²SCAN single point in our DFT code (100 atoms): 292 s on 16 vCPUs (Intel Xeon).", "r²SCAN single point in our DFT code, 3 runs (123 to 163 atoms): 178 to 203 s each on 16 vCPUs (Intel Xeon)."]}